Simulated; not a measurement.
{"formula": "Sc4MgRhGa2", "space_group": "R-3m", "property": "electric field gradients and quadrupole couplings", "method": {"name": "r²SCAN", "program": "dft", "known_error": "In our tests on 74 crystals, 83 quadrupole couplings of various elements lay typically 10% from the measured ones, and within 25% four times in five, though small ones can be far off."}, "notes": ["The gradients are for atoms at rest. Vzz is the tensor's principal value of largest size. A coupling is the size of eQVzz/h, for the isotope's tabulated quadrupole moment Q (Stone, IAEA, INDC(NDS)-0833, 2021). A site's number counts its element's sites in the structure's order."], "caution": "Some of these results are doubtful; see the notes after them.", "values": {"sites": {"Sc1": {"Vzz_1e21_V_per_m2": 1.5, "asymmetry": 0.0, "isotope": "45Sc", "quadrupole_coupling_size_MHz": 7.96, "highest_NQR_line_MHz": 1.71}, "Sc2": {"Vzz_1e21_V_per_m2": -1.24, "asymmetry": 0.0, "isotope": "45Sc", "quadrupole_coupling_size_MHz": 6.62, "highest_NQR_line_MHz": 1.42}, "Mg": {"Vzz_1e21_V_per_m2": -0.69, "asymmetry": 0.0, "isotope": "25Mg", "quadrupole_coupling_size_MHz": 3.31, "highest_NQR_line_MHz": 0.994}, "Rh": {"Vzz_1e21_V_per_m2": 7.78, "asymmetry": 0.0}, "Ga": {"Vzz_1e21_V_per_m2": 1.48, "asymmetry": 0.0, "Vzz_axis": "along c (towards a neighbouring Sc)", "isotope": "69Ga", "quadrupole_coupling_size_MHz": 6.13, "highest_NQR_line_MHz": 3.07}}}, "structure": {"cell": {"a": 4.76, "c": 23.199}, "sites": [["Sc", "6c", 0, 0, 0.1322], ["Sc", "6c", 0, 0, 0.3858], ["Mg", "3a", 0, 0, 0], ["Rh", "3b", 0, 0, 0.5], ["Ga", "6c", 0, 0, 0.2589]], "relaxed_in": "r²SCAN", "starting_structure": "a calculated one from the Alexandria database"}, "ground_state": {"method": "r²SCAN", "program": "dft", "energy_above_hull_meV_per_atom": 49, "magnetic_order": "none"}, "notes_on_the_results": {"notes": ["By Löwdin's projections, Ga's p orbital along the axis of Vzz holds 1.00 electrons, and the two across it 1.04 each on average. These counts move charge from anions to cations, so they compare only between sites with like neighbours, and to about 0.03 electron. In our tests an imbalance of under 0.2 electron followed the gradient poorly.", "At Sc1, Sc2, Mg and Rh, a coarser mesh of k-points may change the gradient by up to a quarter, or by 0.04 × 10²¹ V/m² where it is small."]}, "run_times": {"this_property": ["r²SCAN single point with electric field gradients, 2 runs (8 atoms): 7 s (1,323 k-points) and 14 s (2,916 k-points) on 16 vCPUs (AMD EPYC).", "r²SCAN single point (8 atoms, 784 k-points): 25 s on 4 vCPUs (AMD EPYC).", "Together these used 7.3 vCPU-minutes."]}}